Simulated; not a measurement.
{"formula": "HfZrO4", "space_group": "P4/nbm", "property": "phonon spectrum", "method": {"name": "harmonic phonons by finite displacements in r²SCAN", "program": "Our DFT code for the forces and phonopy 4.13 for the interpolation, with our own scripts for the force constants and sums", "known_error": "In our tests of r²SCAN, 11 of 136 crystals with a measured structure had an imaginary mode, and in 7 crystals whose lowest mode was at 20i to 73i cm⁻¹, VASP's lay within 9 cm⁻¹ of it."}, "notes": ["The force constants are from frozen waves at 6 distinct wavevectors, on a superlattice that is at least 10 Å across.", "The LO–TO splitting is from Born charges and ε∞ found by perturbation theory in our DFT code with r²SCAN.", "The optical frequencies at Γ are without the shift of the longitudinal modes.", "The zone's boundary is listed only where a wave doubles the cell.", "The dispersion's lines are in the reciprocal axes of the conventional cell, and run from Γ up to the wave that doubles the primitive cell. A point with * is interpolated, which is least sure for the lowest branches, and can make a real mode imaginary. At ζ = 0 the longitudinal modes have their shift for that direction.", "A negative frequency is an imaginary one.", "The values leave out spin–orbit coupling.", "The remaining notes are on the crystal's structure and ground state.", "The gap in r²SCAN is typically 20 to 30% too narrow, by our tests."], "caution": "Some of these results are doubtful; see the notes after them.", "structure": {"origin_choice": 2, "cell": {"a": 5.111, "c": 5.081}, "sites": [["Hf", "2a", 0.25, 0.25, 0], ["Zr", "2d", 0.75, 0.25, 0.5], ["O", "8m", 0.0308, 0.9692, 0.243]], "relaxed_in": "r²SCAN", "starting_structure": "a calculated one from the Alexandria database"}, "values": {"has_imaginary_modes": true, "most_imaginary_frequency_cm-1": -140, "most_imaginary_at": "Γ", "highest_frequency_cm-1": 758, "optical_frequencies_at_gamma_cm-1": [-140, 106, 116, 118, 118, 133, 133, 145, 167, 195, 195, 228, 228, 265, 268, 279, 351, 351, 376, 376, 474, 479, 507, 507, 536, 577, 577, 649, 649, 666, 670, 711, 721], "highest_longitudinal_frequency_at_gamma_cm-1": 722, "frequencies_at_zone_boundary_cm-1": {"Z": [69, 69, 77, 108, 119, 119, 158, 179, 179, 179, 191, 191, 202, 238, 253, 253, 302, 302, 305, 306, 379, 411, 432, 432, 475, 475, 570, 604, 604, 608, 617, 617, 646, 671, 735, 758], "X": [72, 72, 98, 98, 117, 117, 171, 171, 181, 181, 206, 206, 206, 206, 237, 237, 271, 271, 329, 329, 432, 432, 439, 439, 510, 510, 521, 521, 591, 591, 653, 653, 689, 689, 705, 705], "M": [74, 74, 96, 96, 156, 156, 165, 165, 190, 190, 221, 221, 241, 241, 256, 256, 403, 403, 420, 420, 427, 427, 429, 429, 453, 453, 512, 512, 565, 565, 615, 615, 687, 687, 708, 708], "R": [90, 90, 104, 104, 131, 131, 156, 156, 195, 195, 241, 241, 257, 257, 266, 266, 369, 369, 384, 384, 410, 410, 417, 417, 510, 510, 528, 528, 564, 564, 605, 605, 686, 686, 709, 709], "A": [95, 95, 104, 104, 105, 105, 152, 152, 242, 242, 246, 246, 335, 335, 338, 338, 354, 354, 392, 392, 458, 458, 478, 478, 482, 482, 516, 516, 558, 558, 562, 562, 668, 668, 691, 691]}, "dispersion_cm-1": {"(ζ, 0, 0)": {"ζ = 0": [-140, 0, 0, 0, 106, 116, 118, 118, 133, 134, 145, 167, 195, 228, 228, 265, 268, 269, 279, 351, 351, 376, 474, 479, 507, 507, 536, 560, 577, 649, 649, 666, 670, 684, 711, 720], "ζ = 1/4*": [44, 44, 105, 106, 110, 114, 118, 140, 150, 156, 158, 184, 193, 222, 237, 255, 265, 294, 313, 329, 359, 374, 476, 477, 501, 514, 528, 558, 572, 617, 649, 661, 682, 686, 709, 714], "ζ = 1/2": [72, 72, 98, 98, 117, 117, 171, 171, 181, 181, 206, 206, 206, 206, 237, 237, 271, 271, 329, 329, 432, 432, 439, 439, 510, 510, 521, 521, 591, 591, 653, 653, 689, 689, 705, 705]}, "(ζ, ζ, 0)": {"ζ = 0": [-140, 0, 0, 0, 106, 116, 118, 118, 133, 134, 145, 167, 195, 228, 228, 265, 268, 269, 279, 351, 351, 376, 474, 479, 507, 507, 536, 560, 577, 649, 649, 666, 670, 684, 711, 720], "ζ = 1/4*": [57, 78, 100, 111, 111, 131, 144, 166, 171, 181, 199, 206, 231, 243, 244, 255, 256, 318, 331, 340, 378, 379, 462, 480, 502, 503, 515, 555, 564, 607, 627, 649, 685, 696, 704, 711], "ζ = 1/2": [74, 74, 96, 96, 156, 156, 165, 165, 190, 190, 221, 221, 241, 241, 256, 256, 403, 403, 420, 420, 427, 427, 429, 429, 453, 453, 512, 512, 565, 565, 615, 615, 687, 687, 708, 708]}, "(0, 0, ζ)": {"ζ = 0": [-140, 0, 0, 0, 106, 116, 118, 118, 133, 133, 167, 195, 195, 217, 228, 228, 265, 279, 351, 351, 352, 376, 376, 479, 507, 507, 536, 577, 577, 649, 649, 666, 670, 711, 720, 722], "ζ = 1/4*": [-93, 44, 44, 107, 120, 124, 124, 149, 149, 153, 208, 208, 211, 229, 229, 251, 263, 276, 328, 328, 340, 399, 399, 469, 496, 496, 551, 587, 587, 631, 637, 637, 660, 688, 728, 748], "ζ = 1/2": [69, 69, 77, 108, 119, 119, 158, 179, 179, 179, 191, 191, 202, 238, 253, 253, 302, 302, 305, 306, 379, 411, 432, 432, 475, 475, 570, 604, 604, 608, 617, 617, 646, 671, 735, 758]}}, "density_of_states": {"bin_width_cm-1": 40, "percent_of_modes": [0, 2, 11, 7, 7, 9, 7, 5, 5, 5, 5, 4, 6, 4, 6, 4, 3, 8, 1], "percent_imaginary": 0.1}, "mean_frequency_cm-1": null, "zero_point_energy_meV_per_atom": null, "vibrational_entropy_J_per_K_mol_atoms": null, "isochoric_heat_capacity_J_per_K_mol_atoms": null}, "ground_state": {"method": "r²SCAN", "program": "our DFT code", "energy_above_hull_meV_per_atom": 49, "magnetic_order": "none"}, "notes_on_the_results": {"notes": ["There are imaginary modes at 1 of the 6 wavevectors that were calculated. The lowest calculated mode is 140i cm⁻¹ at Γ. It has 100% of its kinetic energy on O, and moves the atoms mostly perpendicular to c. O moves furthest. So the crystal would distort at 0 K, unless zero-point motion prevents it. Heat can make such a structure stable, which harmonic phonons can't show.", "The sums over the modes don't count as values, since they need every mode to be real. With every imaginary mode, which is 0.1% of all, taken as a real one of the same size, the sums over the zone give a mean frequency of 363 cm⁻¹, a zero-point energy of 67.5 meV per atom, and at 298 K an entropy of 19.2 and a heat capacity of 18.9 J/(K·mol of atoms).", "The remaining notes are on the crystal's structure and ground state.", "Another structure of this formula, one from the Materials Project in space group I4_1md, lies 11 meV per atom below the crystal."]}, "run_times": {"this_property": ["Our DFT code, r²SCAN single point, 9 runs (12 atoms, 128 k-points): 11 to 24 s each on 4 vCPUs (AMD EPYC), summing to 3.0 min.", "Our DFT code, r²SCAN single point, 19 runs (24 atoms): from 9 s to 18 s (both of those: 64 k-points) on 16 vCPUs (AMD EPYC), summing to 4.3 min.", "Our DFT code, r²SCAN DFPT permittivity and Born charges with their ground state (12 atoms, 5×5×5 k-mesh, further k-points of its own for the field's response): 8 s on 16 vCPUs (AMD EPYC).", "phonopy, phonon spectrum and thermal properties from given force constants (12 atoms): 2 s on 4 vCPUs (AMD EPYC).", "phonopy, phonon density of states from given force constants (12 atoms): 2 s on 4 vCPUs (AMD EPYC).", "phonopy, phonon dispersion from given force constants (12 atoms): 1 s on 4 vCPUs (AMD EPYC).", "Together these used 84 vCPU-minutes."]}}